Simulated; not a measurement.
{"formula": "Pb2MoO5", "space_group": "C2/m", "property": "relaxed structure and formation energy", "method": {"name": "r²SCAN", "program": "dft", "known_error": "On oxides and halides in our tests, it missed measured formation enthalpies by 0.07 eV per atom and volumes by 1% on average. Its competing phases and elements may have used one too. Put on one zero, their energies agreed within 0.13 meV per atom in nine of ten, but about one magnetic run in fifty ended in another state."}, "notes": ["A learned potential took the relaxation's first steps, and DFT finished it. No distortion of lower symmetry was looked for, except any that an order of spins or orbitals brings, so the crystal may be unstable against one.", "The values with spin–orbit coupling rest on a further run, with no atom moved. All the others leave it out. In our tests on four compounds of Pb, formation energies lay 0.12 eV per atom below measured enthalpies on average without the coupling, and 0.03 below with it.", "The hull is built from a list of measured and predicted phases of these elements, in the same method. Most of those were relaxed by a learned potential and then loosely by DFT, which in a few left the potential's cell as it was.", "In our tests the cohesive energies of 22 transition metals missed by 0.4 eV per atom on average, and a compound carries its elements' errors in proportion.", "Without spin–orbit coupling, which lowers free atoms of Tl, Pb, Bi and Po, the cohesive energy is too high.", "A label such as Pb1 counts that element's sites, in the structure's order.", "The formation energy is relative to fcc Pb, bcc Mo and O₂ molecules.", "Our list of phases has no other structure of this formula, so none was compared.", "In a wide-gap oxide of Ti, V, Nb, Ta, Mo or W, the gap in r²SCAN is typically 0 to 15% below the measured edge of absorption, by our tests."], "structure": {"cell": {"a": 14.26, "b": 5.818, "c": 7.358, "beta": 113.52}, "sites": [["Pb", "4i", 0.0122, 0, 0.2545], ["Pb", "4i", 0.364, 0, 0.8868], ["Mo", "4i", 0.3312, 0, 0.3395], ["O", "4g", 0, 0.247, 0], ["O", "4i", 0.2008, 0, 0.3031], ["O", "4i", 0.4102, 0, 0.599], ["O", "8j", 0.1449, 0.2578, 0.7795]], "relaxed_in": "r²SCAN", "before_relaxation": {"source": "a measured one from the Crystallography Open Database", "space_group": "C2/m", "cell": {"a": 14.222, "b": 5.785, "c": 7.326, "beta": 114.17}, "sites": [["Pb", "4i", 0.0135, 0, 0.2563], ["Pb", "4i", 0.3629, 0, 0.8855], ["Mo", "4i", 0.331, 0, 0.3406], ["O", "4g", 0, 0.245, 0], ["O", "4i", 0.2009, 0, 0.3069], ["O", "4i", 0.4141, 0, 0.6001], ["O", "8j", 0.1472, 0.2575, 0.7818]]}}, "values": {"formation_energy_eV_per_atom": -1.796, "energy_above_hull_meV_per_atom": 0, "cohesive_energy_eV_per_atom": 4.98, "band_gap_eV": 3.11, "gap_is_direct": false, "least_direct_gap_eV": 3.33, "density_g_per_cm3": 7.01, "volume_Å3_per_atom": 17.49, "magnetic_order": "none", "formation_energy_with_spin_orbit_eV_per_atom": -1.721, "band_gap_with_spin_orbit_eV": 3.06, "least_direct_gap_with_spin_orbit_eV": 3.28, "dimensions_of_bonding": 3, "is_polar": false, "nearest_neighbours_Å": {"Mo–O": 1.76, "Pb–O": 2.31}, "neighbours": {"Pb1": "5 O (2 at 2.31, 1 at 2.57 and 2 at 2.62 Å) [2 more O at 3.15 Å]", "Pb2": "5 O (2 at 2.31, 1 at 2.46 and 2 at 2.88 Å) [4 more O at 3.20 to 3.27 Å]", "Mo": "4 O (2 at 1.76, 1 at 1.77 and 1 at 1.79 Å) [MoO₄ tetrahedron]", "O1": "4 Pb at 2.31 Å", "O2 and O3": "1 Mo at 1.77 to 1.79 Å and 1 Pb at 2.46 to 2.57 Å (Mo–O–Pb 130 to 179°)", "O4": "1 Mo at 1.76 Å and 2 Pb at 2.62 and 2.88 Å"}, "shortest_distances_of_other_pairs_Å": {"Pb–Mo": 3.54, "Pb–Pb": 3.56}, "lowest_mixture_of_other_formulas": [{"formula": "PbMoO4", "space_group": "I4_1/a", "share_of_atoms": 0.75, "formation_energy_eV_per_atom": -1.974, "structure_is_from": "the Materials Project"}, {"formula": "PbO", "space_group": "P4/nmm", "share_of_atoms": 0.25, "formation_energy_eV_per_atom": -1.248, "structure_is_from": "the Materials Project"}], "energy_above_that_mixture_meV_per_atom": -4}, "measured": ["Measured at an unlisted temperature: a = 14.222 Å, b = 5.785 Å, c = 7.326 Å and β = 114.17° (Atuchin et al., CrystEngComm, 2015; COD 7220560). The relaxed volume is 1.8% larger. In the measured cell, the relaxed fractional coordinates put every atom within 0.06 Å of its measured place.", "The measured enthalpy of formation is −1.651 eV per atom, at 298 K, by solution calorimetry, taken here to be of the form with space group C2/m (assessed by van Hattem et al., Journal of Alloys and Compounds, 2024).", "A measured enthalpy of formation is usually for about 298 K, and from the elements in their standard states. It includes zero-point motion and the heat that the compound and its elements take up from 0 K, which a calculated formation energy leaves out.", "Measured: band gap 4.25 eV (single crystal, optical absorption edge).", "Measured: density 7.1 g/cm³ (single crystal).", "Measured: formation enthalpy -1274 kJ/mol (298.15 K, solution calorimetry).", "Measured: volume 17.19 Å³/atom (293 K, diffraction).", "Measured: volume 16.98 Å³/atom (diffraction)."], "notes_on_the_results": {"notes": ["Through its 5 O, Pb1 shares edges with 3 Pb, and corners with 2 Pb (Pb–O–Pb 109°) and 3 Mo. Through its 5 O, Pb2 shares edges with 3 Pb and 1 Mo, and corners with 2 Pb (Pb–O–Pb 109°) and 1 Mo. Through its 4 O, Mo shares an edge with 1 Pb, and corners with 4 Pb.", "The relaxed crystal is itself among the listed phases, one from the Materials Project, and the Materials Project or the COD lists a sample in its space group.", "No moments survive from a start with parallel spins.", "The band gap is indirect, from a point near k = (0, 0.47, 0) to the zone-boundary point k = (1, 0, −0.5). The least direct gap lies at the zone-boundary point k = (1, 0, −0.5). Here k is in the reciprocal axes of the conventional cell."]}, "run_times": {"relaxation_and_ground_state": ["r²SCAN single point, 2 runs (16 atoms): 5 s (30 k-points) and 9 s (36 k-points, spin-polarised) on 4 vCPUs (AMD EPYC 9R45).", "r²SCAN relaxation, 2 runs (16 atoms): 22 s (135 k-points, 2 steps) and 26 s (36 k-points, 8 steps) on 4 vCPUs (Intel Xeon).", "r²SCAN single point with band energies, 3 runs (16 atoms, 36 k-points): from 7 s (bands at 20 k-points) to 18 s (bands at 25 k-points) on 4 vCPUs, summing to 40 s.", "r²SCAN+SOC single point with band energies (16 atoms, 30 k-points, bands at 11 k-points): 17 s on 4 vCPUs (AMD EPYC 9R45).", "Together these used 7.9 vCPU-minutes."]}}